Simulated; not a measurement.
{"fragment": "BHF", "formula": "BHF", "face": "Pt(111)", "about": "Part of a network of reactions for the thermal atomic layer deposition of Pt on itself. The slab was cut from the crystal at rev-vdW-DF2's lattice (a = 3.954 Å), and is 6.8 Å thick, with its lowest 50% of atoms held. In rev-vdW-DF2's tests of this slab with Cl, CO and an adatom, a finer k-mesh than the energies' moved an energy of adsorption by up to 0.02 eV (1.5%), a wider cell (where the site was the same) by 0.03 eV (1.7%), and more held layers by 0.04 eV (2.7%), where the percentages are of those energies' mean size.", "method": "Plane-wave PAW DFT. rev-vdW-DF2 made the structures and vibrations, from starts that learned potentials proposed, and r²SCAN+rVV10, optB88-vdW and RPBE are single points on those structures. optB88-vdW is close kin to rev-vdW-DF2, so their agreement shows little, and RPBE has no dispersion, so it binds large fragments too weakly. A star marks what is adsorbed. Each fragment is alone in its cell on a clean face, where a film that grows is crowded and rough. Energies are electronic, with no zero-point energy unless they say so. The slab is Pt76, with its lowest 38 atoms held, in a cell of 1.29 nm² by 22.5 Å, with a dipole correction. Its k-mesh is 2×2 shifted for structures and 3×3 shifted for energies, which are extrapolated from a Gaussian smearing of 0.2 eV. Each energy had a search for lower electronic states. rev-vdW-DF2's also tested for a magnet, and the other methods have spin only where it found one. Free molecules and solids were relaxed in rev-vdW-DF2 too, in cells and meshes of their own, and each method has one cutoff for them and the slab. Atoms count as bonded within 1.22 times the sum of their covalent radii plus 0.1 Å, and hollows of different stacking aren't told apart. Wavenumbers are with the slab held still, so by the reduced mass the stretch of a bond to one of its atoms is too low, by up to about half where that atom is much the lighter.", "search": "The learned potential PET-MAD relaxed 40 starts, which were made by docking it at random sites. It then tried 16 changes to the lowest. Another learned potential relaxed 96 more starts. DFT relaxed 2 of the proposed structures.", "known_errors": ["Against 9 binding energies of H, O and small molecules on Ru, Rh and Ir, derived from measurements, the mean absolute error was 0.33 eV (29% of the mean size) in rev-vdW-DF2, 0.49 (43%) in r²SCAN+rVV10, 0.33 (29%) in optB88-vdW and 0.29 (25%) in RPBE. In rev-vdW-DF2, all of them were too strong. RPBE's error is mostly that of NH₃ and two alkanes, which it binds too weakly or not at all. In rev-vdW-DF2, 7 differences between them of over 0.2 eV (0.61 on average) were 25% off, and 100% had the right sign. So rev-vdW-DF2 missed our pass mark (0.2 eV and 25%, with differences under 50% off and 85% right in sign). Trends between faces are barely tested. No measured case had a halogen, a precursor or a large ligand, or was on Mo or a compound.", "A random 75 early fragments were searched again, about three times as hard and from another seed. In rev-vdW-DF2 that found a state over 0.1 eV lower (3% of a mean formation energy) in 6 of them, by at most 0.8 eV. The larger ones among them had had about 50 to 65 starts on PET-MAD, where later ones have 112."], "first_starts_that_became_something_else_on_PET-MAD": {"BF* + H*": 28}, "formation_energy_eV": {"reaction": "BH3(g) + HF(g) → BHF* + 1.5 H2(g)", "rev-vdW-DF2": -2.58, "r²SCAN+rVV10": -2.75, "optB88-vdW": -2.6, "RPBE": -2.07, "range": "0.68 eV, 27% of their mean size (0.17 eV without RPBE)", "signs": "agree"}, "in_rev-vdW-DF2": {"bonded": "B to 1 Pt", "bonds_to_the_slab_Å": {"B1–Pt(s)": [2.01]}, "own_bonds_Å": {"B1–H2": 1.21, "B1–F3": 1.32}, "bader_charge_e": 0.35, "bader_charges_e": {"B1": 1.72, "H2": -0.55, "F3": -0.82}, "work_function_eV": {"clean": 5.95, "with_it": 5.92}, "d_band_centre_of_the_bonded_atoms_when_clean_eV": -2.18, "largest_move_of_a_slab_atom_Å": 0.21, "wavenumbers_cm-1": "18 57 77 241 535 720 1005 1214 2498", "structure_Å": "B1 0.00 0.00 2.21; H2 0.84 0.63 2.81; F3 -0.89 -0.68 2.91; Pt(s) -0.01 0.03 0.21"}, "run_times": ["a search for a fragment's poses with the learned potential PET-MAD (79 atoms): 254 s on 16 vCPUs (Intel Xeon).", "relaxations with a learned potential, and not DFT (79 atoms): 8 s on one shared H100.", "rev-vdW-DF2 relaxation of a slab, 3 runs (76 to 79 atoms): 85 to 268 s each on 16 vCPUs (Intel Xeon).", "rev-vdW-DF2 single point on a slab, with a search for lower electronic states, 3 runs (76 to 79 atoms): 46 to 482 s each on 16 vCPUs (AMD EPYC, Intel Xeon).", "r²SCAN+rVV10 single point on a slab, with a search for lower electronic states, 2 runs (76 to 79 atoms): 206 to 208 s each on 16 vCPUs (AMD EPYC).", "optB88-vdW single point on a slab, with a search for lower electronic states, 2 runs (76 to 79 atoms): 71 to 192 s each on 16 vCPUs (AMD EPYC, Intel Xeon).", "RPBE single point on a slab, with a search for lower electronic states, 2 runs (76 to 79 atoms): 78 to 204 s each on 16 vCPUs (AMD EPYC, Intel Xeon).", "rev-vdW-DF2 force constants of an adsorbate by finite differences in the DFT code (79 atoms): 333 s on 16 vCPUs (AMD EPYC)."]}